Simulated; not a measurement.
{"formula": "RuPt4", "space_group": "R-3m", "property": "optical response and colour of a metal", "method": {"name": "r²SCAN", "program": "dft", "known_error": "In our tests on 21 metals, its reflectance near 633 nm missed the measured one by 4 percentage points in the median, but by 19 to 28 in copper, TiN and AuAl₂, and in an earlier test by 38 in VN."}, "notes": ["The spectrum is that of independent particles, without local fields or spin–orbit coupling. The free electrons' damping isn't calculated, but taken as 0.1 eV. The transitions between bands are smeared by 0.1 eV, and their lifetimes, which would smooth peaks and dips, are left out.", "A reflectance is a flat surface's at normal incidence, and the colour is that of its mirror reflection in daylight. They and ε are means over polarisations. The film is free-standing and has that mean ε, and the sunlight is AM1.5G. The sphere is far smaller than the wavelength, and a value for a range is a mean over photon energy.", "The lowest plasmon is taken as the first energy at which ε₁ rises through zero with an ε₂ under 2, or under 5 if that zero is sharp."], "structure": {"cell": {"a": 2.762, "c": 33.903}, "sites": [["Ru", "3a", 0, 0, 0], ["Pt", "6c", 0, 0, 0.2011], ["Pt", "6c", 0, 0, 0.397]], "relaxed_in": "r²SCAN", "starting_structure": "a calculated one from the Alexandria database"}, "values": {"unscreened_plasma_energy_of_free_electrons_eV": 7.05, "least_unscreened_plasma_energy_over_polarisations_eV": 5.58, "polarisation_of_plasmon_and_onset": "across c", "lowest_plasmon_eV": null, "interband_onset_eV": null, "reflectance_percent": {"450 nm": 74, "550 nm": 78, "633 nm": 79, "650 nm": 80}, "permittivity_at_633_nm": {"ε1": -28, "ε2": 26}, "interband_ε2": {"0.5 eV": 216, "0.75 eV": 126, "1 eV": 87, "1.25 eV": 47, "1.5 eV": 33, "2 eV": 25, "3 eV": 12, "5 eV": 4.9}, "plasmonic_quality_−ε1/ε2_at_633_nm": 1.1, "colour_CIELAB": {"L*": 91, "a*": 0, "b*": 3, "C*": 3}, "sunlight_absorbed_by_an_opaque_piece_percent": 18, "daylight_through_a_10_nm_film_percent": 14, "width_of_hyperbolic_range_eV": 0.0, "absorption_of_a_small_sphere_in_water_um2_per_um3": {"400 to 700 nm": 8.9, "700 to 1350 nm": 1.5}, "mean_interband_ε2_from_800_to_2500_nm": 92}, "ground_state": {"method": "r²SCAN", "program": "dft", "energy_above_hull_meV_per_atom": 20, "magnetic_order": "none"}, "notes_on_the_results": {"notes": ["The free electrons' plasma energy is 7.05 eV (7.7 across c and 5.6 along c). The plasmon is given for light polarised across c, where the crystal conducts best. That polarisation's ε₁ first rises through zero at 6.89 eV, but with an ε₂ of 3.3 that is too damped to count as a plasmon. With such a loss a zero counts only if its width is under a fifth of its energy, and this one's width is 3.17 eV. That polarisation has no plasmon up to 24 eV.", "For light polarised across c, the ε₂ of the transitions between bands is already over 1 at 0.3 eV, the lowest energy that is looked at, so no onset is given.", "The absorption of a small sphere of it in water has no strong, clear peak between 0.5 and 5 eV, but rises to 102 μm² per μm³ by 5 eV. The sphere's plasmon needs ε₁ near −3.5 and a small ε₂.", "From 6.89 eV to 7.14 eV, ε₁ is negative for one polarisation and positive for another. But to count as hyperbolic it has to be larger in size than ε₂ in both, and no such range is 0.05 eV wide. Within that stretch it comes nearest at 7.04 eV, where ε is 0.31 + 3.4i across c and −0.32 + 3.3i along c."]}, "run_times": {"this_property": ["r²SCAN single point with independent-particle optics (5 atoms, 1,024 k-points, 97 bands, k·p interpolation between the k-points): 82 s on 4 vCPUs (AMD EPYC)."]}}